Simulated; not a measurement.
{"formula": "Ag2In2GeSe6", "space_group": "Cc", "property": "an insulator's quasiparticle gap, as photoemission measures it", "method": {"name": "a repeat of G₀W₀, starting from the crystal as relaxed in r²SCAN+rVV10", "program": "VASP 6.6.1", "settings": {"start": "r²SCAN"}, "as_run": ["G₀W₀ was repeated only on a coarser k-mesh and with the smaller bases, with no estimate of the repeat's own error. The corrections for finer meshes and for the largest basis are our DFT code's in both results, and are unchecked."], "by_quantity": ["band gap, least direct gap: G₀W₀ from r²SCAN"], "the_first_calculation_in_general": "One step of many-body perturbation theory corrects a starting functional's band edges for screened exchange and correlation. Excitons, phonons and spin–orbit coupling, which usually lower absorption edges, are left out. Started from r²SCAN it averaged 0.1 eV above 24 simple solids' measured gaps, and started from HSE06 0.3, scattering by 0.2. From r²SCAN, shallow filled d levels left gaps too narrow, by 1.4 eV in CuCl and 0.5 in ZnO, probably partly because our basis is incomplete. Our DFT code calculates the quasiparticle levels. Our own scripts extrapolate them in plane waves and k-points, interpolate the corrections onto the crystal's denser bands, and for heavy atoms may estimate spin–orbit coupling from its effect in r²SCAN."}, "notes": ["VASP repeated G₀W₀ from r²SCAN on the ground state's structure, with its own PAW files, on 2 k-points. VASP also repeated the runs that extrapolate the basis, up to a cutoff of 165 eV in the screening, on a coarse mesh. The corrections for finer meshes and higher cutoffs are our DFT code's."], "caution": "Some of these results are doubtful; see the notes after them.", "values": {"band_gap_by_G₀W₀_from_r²SCAN_in_eV": 1.57, "least_direct_gap_by_G₀W₀_from_r²SCAN_in_eV": 1.57, "excess_of_the_least_direct_gap_over_the_band_gap_by_G₀W₀_from_r²SCAN_in_eV": 0}, "structure": {"cell": {"a": 12.758, "b": 7.512, "c": 12.707, "beta": 109.69}, "sites": [["Ag", "4a", 0, 0.0906, 0], ["Ag", "4a", 0.2044, 0.2883, 0.6659], ["In", "4a", 0.0231, 0.4051, 0.3102], ["In", "4a", 0.3406, 0.0632, 0.0084], ["Ge", "4a", 0.2747, 0.2364, 0.2502], ["Se", "4a", 0.0135, 0.2612, 0.4942], ["Se", "4a", 0.1953, 0.0082, 0.8072], ["Se", "4a", 0.1967, 0.2666, 0.0567], ["Se", "4a", 0.2305, 0.4863, 0.3374], ["Se", "4a", 0.3941, 0.2347, 0.6217], ["Se", "4a", 0.4674, 0.2455, 0.2949]], "relaxed_in": "r²SCAN+rVV10", "starting_structure": "a measured one from the Crystallography Open Database"}, "notes_on_the_results": {"notes": ["Band gap by G₀W₀: 1.57 eV with VASP's runs in place of those of our DFT code, against 1.49 from our DFT code alone.", "G₀W₀ was repeated only on a coarser k-mesh and with the smaller bases, with no estimate of the repeat's own error. The corrections for finer meshes and for the largest basis are our DFT code's in both results, and are unchecked."]}, "run_times": {"this_calculation": ["VASP, G₀W₀@r²SCAN quasiparticle energies with their ground state, 3 runs (22 atoms, 2 k-points): from 20 min (1,560 bands, 100 eV screening cutoff) to 2.2 h (3,000 bands, 165 eV screening cutoff) on 60 vCPUs, summing to 3.0 h."]}}